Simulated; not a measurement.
{"formula": "NiSnSb", "space_group": "Pmn2_1", "property": "optical response and colour of a metal", "method": {"name": "r²SCAN", "program": "dft", "known_error": "In our tests on 21 metals, its reflectance near 633 nm missed the measured one by 4 percentage points in the median, but by 19 to 28 in copper, TiN and AuAl₂, and in an earlier test by 38 in VN."}, "notes": ["The spectrum is that of independent particles, without local fields or spin–orbit coupling. The free electrons' damping isn't calculated, but taken as 0.1 eV. The transitions between bands are smeared by 0.1 eV, and their lifetimes, which would smooth peaks and dips, are left out.", "A reflectance is a flat surface's at normal incidence, and the colour is that of its mirror reflection in daylight. They and ε are means over polarisations. The film is free-standing and has that mean ε, and the sunlight is AM1.5G. The sphere is far smaller than the wavelength, and a value for a range is a mean over photon energy.", "The lowest plasmon is taken as the first energy at which ε₁ rises through zero with an ε₂ under 2, or under 5 if that zero is sharp. The strongest peak of energy loss can lie far higher. Over 8 eV ε₁ often grazes zero, so the plasmon can be many eV wide, and another zero could have counted. Its energy hasn't been tested against measurement.", "The remaining notes are on the crystal's structure and ground state.", "r²SCAN puts grey tin, the reference for Sn, about 0.1 eV per atom too far below white tin, the metal (against the real difference in Mehl et al., arXiv:2010.07168). So a metal's formation energy can be about 0.1 eV too high for each Sn atom, as our fit to measured intermetallics also finds, with a wide scatter. That changes its energy above the hull only where elemental Sn is a competing phase."], "structure": {"cell": {"a": 3.569, "b": 5.374, "c": 6.513}, "sites": [["Ni", "2a", 0, 0.2386, 0], ["Sn", "2a", 0, 0.4594, 0.3519], ["Sb", "2a", 0, 0.046, 0.6436]], "relaxed_in": "r²SCAN", "starting_structure": "a calculated one from the Alexandria database"}, "values": {"unscreened_plasma_energy_of_free_electrons_eV": 5.08, "least_unscreened_plasma_energy_over_polarisations_eV": 3.32, "polarisation_of_plasmon_and_onset": "along a", "lowest_plasmon_eV": 15.77, "interband_onset_eV": null, "reflectance_percent": {"450 nm": 64, "550 nm": 62, "633 nm": 64, "650 nm": 64}, "permittivity_at_633_nm": {"ε1": -2.5, "ε2": 35}, "interband_ε2": {"0.5 eV": 33, "0.75 eV": 21, "1 eV": 25, "1.25 eV": 28, "1.5 eV": 33, "2 eV": 33, "3 eV": 21, "5 eV": 7.6}, "plasmonic_quality_−ε1/ε2_at_633_nm": 0.07, "colour_CIELAB": {"L*": 83, "a*": 1, "b*": -1, "C*": 2}, "sunlight_absorbed_by_an_opaque_piece_percent": 37, "daylight_through_a_10_nm_film_percent": 13, "width_of_hyperbolic_range_eV": 0.19, "absorption_of_a_small_sphere_in_water_um2_per_um3": {"400 to 700 nm": 9.3, "700 to 1350 nm": 3.8}, "mean_interband_ε2_from_800_to_2500_nm": 27}, "ground_state": {"method": "r²SCAN", "program": "dft", "energy_above_hull_meV_per_atom": 36, "magnetic_order": "none"}, "notes_on_the_results": {"notes": ["The free electrons' plasma energy is 5.08 eV (6.4 along a, 5.0 along b and 3.3 along c). The plasmon is given for light polarised along a, where the crystal conducts best. That polarisation's ε₁ first rises through zero at 1.21 eV, but with an ε₂ of 25 that is too damped to count as a plasmon. The lowest zero that is sharp, or has little loss, is the plasmon at 15.77 eV.", "Up to 8 eV, the mean ε₂ of the transitions between bands has a local peak of 41 at 1.8 eV. For light polarised along a, the ε₂ of the transitions between bands is already over 1 at 0.3 eV, the lowest energy that is looked at, so no onset is given. A clear window, in which it stays under 1 just above the plasmon, is looked for only where the plasmon lies under 5 eV.", "At 633 nm, by axis, ε is −6.6 + 30i along a, −3.2 + 36i along b and 2.4 + 39i along c.", "The absorption of a small sphere of it in water has no strong, clear peak between 0.5 and 5 eV, but rises to 68 μm² per μm³ by 5 eV. The sphere's plasmon needs ε₁ near −3.5 and a small ε₂.", "From 0.72 eV to 0.91 eV the crystal is hyperbolic: ε₁ is negative for one polarisation and positive for another, and in both larger in size than ε₂. The loss matters least at 0.80 eV, where ε is −38 + 22i along a, −21 + 29i along b and 31 + 24i along c. Its lower end is set by the positive ε₁, and just beyond it ε is 23 + 23i along c. Its upper end is set by the negative ε₁, and just beyond it ε is −20 + 20i along a."]}, "run_times": {"this_property": ["r²SCAN single point with independent-particle optics (6 atoms, 480 k-points, 240-point k-mesh for the optics, 95 bands, k·p interpolation between the k-points): 93 s on 4 vCPUs (AMD EPYC)."]}}